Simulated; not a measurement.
{"formula": "KPuTeS", "space_group": "R3m", "property": "magnetic ordering temperature, exchange couplings and magnons", "method": {"name": "r²SCAN+rVV10 fit to collinear orders' energies, with a classical Monte Carlo", "program": "The DFT code and UppASD 6.0.2", "known_error": "Our tests had too few crystals with such spins to give its error."}, "notes": ["These values belong to the calculated collinear order, which may well not be the real one, and another order would have others.", "The couplings are from the energies of collinear orders, with the relaxed crystal held. 14 runs were made, in cells of up to 16 atoms. The k-meshes have 80 to 169 points. The order's distortion, which is averaged out of the structure, is left out of these runs too. It lowers the calculated order, so the model can understate that order's stability and its ordering temperature.", "The Curie–Weiss temperature is much rougher than an ordering temperature, and can have the wrong sign where couplings compete.", "With the same couplings, quantum spins S would have mean-field and Curie–Weiss temperatures (S + 1)/S times as large as these classical ones.", "The remaining notes are on the crystal's structure and ground state.", "A partly filled 5f shell has several states in r²SCAN, and a calculation can end in one that is up to 0.1 eV per atom above the lowest, with another gap and another ranking of the magnetic orders. In our tests, r²SCAN's volumes for metals with moments on plutonium ran from 6% too small to 10% too large.", "The ground state's moments on plutonium are the spins alone, without the orbital moments that spin–orbit coupling brings. The real moments on plutonium, and their order, may be quite different, and in many such metals they vanish.", "r²SCAN puts the filled 5f levels of plutonium too high and the empty ones too low, so the real gap may be much wider than r²SCAN's.", "r²SCAN+rVV10 can choose the wrong magnetic order, or give one to a crystal that really has none."], "caution": "Some of these results are doubtful; see the notes after them.", "values": {"curie_temperature_K": null}, "structure": {"cell": {"a": 4.342, "c": 23.02}, "sites": [["K", "3a", 0, 0, 0], ["Pu", "3a", 0, 0, 0.4836], ["Te", "3a", 0, 0, 0.2312], ["S", "3a", 0, 0, 0.7579]], "relaxed_in": "r²SCAN+rVV10", "starting_structure": "a calculated one from the Alexandria database"}, "ground_state": {"method": "r²SCAN+rVV10", "program": "dft", "energy_above_hull_meV_per_atom": 30, "magnetic_order": "ferromagnetic", "kind_of_order_is_decided_in_this_method": false}, "notes_on_the_results": {"notes": ["The fit is too poor for any of the figures below to be given as a value. Such a misfit comes from couplings of more than two spins, from orbitals that are filled differently in different orders, or from longer couplings than could be fitted.", "They are fitted to E = −Σ J e·e over pairs of unit vectors, so a positive J favours parallel spins. There are 4 couplings, out to 8.7 Å, which take in those of longer bonds. Of the couplings, 2 are too small to tell from none, and taken as none. The fit misses the energies by 4.2 meV per spin, where those energies span 19 meV per spin. The spins are Pu 5.0 μB, by the orders' net moments. In this method it is a metal, whose couplings can reach much further than these cells show, so the fit is rougher than an insulator's. Spin–orbit coupling is left out, and the functional describes the f moments of Pu badly, so what follows may be far from the truth.", "The chief couplings in meV, each with the first atom's number of such neighbours: Pu–Pu +2.65 (6 at 4.34 Å), −2.57 (6 at 8.68 Å).", "All of one atom's couplings add up to: Pu +0.47 meV.", "Cooled in UppASD, the model ends in a spiral or canted state, 6.1 meV per spin below this order. That gain is 96.3% of the cooled state's energy. In that state the Pu–Pu pairs at 4.34 Å that are parallel in this order have a mean cosine of +0.41, and the Pu–Pu pairs at 8.68 Å that are parallel in this order have a mean cosine of −0.40. The gain is under twice what the fit misses its own energies by, so it doesn't show which state is really lower.", "In a classical Monte Carlo (UppASD) the cooled state orders at 15 K, against 48 K in mean field. That state isn't the collinear order that was calculated. In one direction its order has next to no stiffness, since its layers or chains are hardly coupled or since couplings cancel, and a lone layer or chain of such spins never quite orders. So the Monte Carlo's figure is only an estimate: the temperature at which the order spreads across the finite sample that was simulated, or across one of its layers. Whether and where the real crystal orders would depend on its anisotropy and on quantum fluctuations, which are left out. The Curie–Weiss temperature is +1.8 K.", "The remaining notes are on the crystal's structure and ground state.", "The magnetic order is undecided, since the lowest states are too close to rank with confidence.", "A distortion to a lower symmetry strains the crystal by up to 0.9%, which is averaged out in the structure that is given."]}, "run_times": {"this_property": ["r²SCAN+rVV10 single point, 12 runs (spin-polarised): from 43 s (8 atoms, 168 k-points) to 28 min (16 atoms, 80 k-points) on 16 vCPUs (Intel Xeon), summing to 1.7 h.", "r²SCAN+rVV10 single point, 2 runs (8 atoms, 169 k-points, spin-polarised): 1.9 to 2.5 min each on 4 vCPUs (Intel Xeon).", "UppASD, classical Heisenberg Monte Carlo temperature scan with the model's ground state (1 spin and 6 couplings per cell, supercells of some thousands of spins): 64 s on 16 vCPUs (AMD EPYC).", "Together these used 29 vCPU-hours."]}}